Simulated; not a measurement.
{"formula": "Sr2Pd4InAs3", "space_group": "P-4m2", "property": "Bader charges", "method": {"name": "r²SCAN, with Bader's analysis of the density", "program": "our DFT code", "known_error": "In our tests on over 100 crystals, our DFT code's and VASP's mean charges of an element differed by 0.01 e in the median, and by about 0.3 e at most, in perchlorates, where our DFT code's match a calculation with all the electrons."}, "notes": ["Sites are numbered by element in the order of the structure's list, and are given only where an element's atoms differ by 0.05 e or more.", "A Bader charge is not an oxidation state: in a salt it's usually smaller, and in an alloy it also counts how the atoms share the space.", "Our own script averages the atoms' charges, and gives any maximum of the density on a bond between two like atoms of a non-metal or metalloid to those atoms.", "Electrons between the atoms, as in an electride, count as an atom's unless the density has a maximum there."], "values": {"mean_charges_e": {"Sr": 1.42, "Pd": -0.49, "In": 0.46, "As": -0.44}, "charges_of_unlike_sites_e": {"Pd1": -0.31, "Pd2": -0.31, "Pd3": -0.68, "As1": -0.48, "As2": -0.42}, "mean_basin_volumes_Å3": {"Sr": 18.4, "Pd": 20.9, "In": 20.2, "As": 21.7}}, "structure": {"cell": {"a": 4.386, "c": 10.703}, "sites": [["Sr", "2g", 0, 0.5, 0.2377], ["Pd", "1a", 0, 0, 0], ["Pd", "1b", 0.5, 0.5, 0], ["Pd", "2g", 0, 0.5, 0.6422], ["In", "1c", 0.5, 0.5, 0.5], ["As", "1d", 0, 0, 0.5], ["As", "2g", 0, 0.5, 0.8743]], "relaxed_in": "r²SCAN", "starting_structure": "a calculated one from the Alexandria database"}, "ground_state": {"method": "r²SCAN", "program": "our DFT code", "energy_above_hull_meV_per_atom": 76, "magnetic_order": "none"}, "run_times": {"this_property": ["Our DFT code, r²SCAN single point with Bader charges (10 atoms, 432 k-points): 37 s on 4 vCPUs (AMD EPYC)."]}}